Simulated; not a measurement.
{"formula": "Sc4Ru2CuGa", "space_group": "R-3m", "property": "relaxed structure and formation energy", "method": {"name": "r²SCAN", "program": "dft", "known_error": "On alloys and other crystals with few anions or none in our tests, it missed measured formation enthalpies by 0.05 eV per atom and volumes by 1.5% on average. Its competing phases and elements may have used any of our builds. Put on one zero, their energies agreed within 0.13 meV per atom in nine of ten, but about one magnetic run in fifty ended in another state."}, "notes": ["A learned potential took the relaxation's first steps, and DFT finished it. No distortion of lower symmetry was looked for, except any that an order of spins or orbitals brings, so the crystal may be unstable against one.", "The hull is built from a list of measured and predicted phases of these elements, in the same method. Most of those were relaxed by a learned potential and then loosely by DFT, which in a few left the potential's cell as it was.", "In our tests the cohesive energies of 22 transition metals missed by 0.4 eV per atom on average, and a compound carries its elements' errors in proportion.", "The states at the Fermi level are averaged over about 0.1 eV.", "A label such as Sc1 counts that element's sites, in the structure's order.", "The formation energy is relative to hcp Sc (ferromagnetic in r²SCAN, unlike the real metal; the moments lower that metal by about 40 meV per Sc atom), hcp Ru, fcc Cu and α-Ga.", "Our list of phases has no other structure of this formula, so none was compared."], "values": {"formation_energy_eV_per_atom": -0.551, "energy_above_hull_meV_per_atom": 46, "cohesive_energy_eV_per_atom": 4.98, "band_gap_eV": 0.0, "states_at_fermi_level_per_eV_per_atom": 0.51, "unenhanced_sommerfeld_coefficient_mJ_per_K2_per_mol_of_atoms": 1.2, "density_g_per_cm3": 6.3, "volume_Å3_per_atom": 16.97, "magnetic_order": "none", "dimensions_of_bonding": 3, "is_polar": false, "nearest_neighbours_Å": {"Sc–Cu": 2.75, "Sc–Ru": 2.78, "Sc–Ga": 2.82}, "neighbours": {"Sc1": "1 Cu at 2.75 Å, 4 Ru (3 at 2.78 and 1 at 2.84 Å), 3 Ga at 2.82 Å and 6 Sc (3 at 3.23 and 3 at 3.31 Å)", "Sc2": "4 Ru (1 at 2.78 and 3 at 2.83 Å), 3 Cu at 2.79 Å, 1 Ga at 2.86 Å and 6 Sc (3 at 3.18 and 3 at 3.23 Å)", "Ru": "8 Sc (4 at 2.78, 3 at 2.83 and 1 at 2.84 Å), 3 Ga at 3.22 Å and 3 Cu at 3.25 Å", "Cu": "8 Sc (2 at 2.75 and 6 at 2.79 Å) and 6 Ru at 3.25 Å", "Ga": "8 Sc (6 at 2.82 and 2 at 2.86 Å) and 6 Ru at 3.22 Å"}, "lowest_mixture_of_other_formulas": [{"formula": "Sc2RuCu", "space_group": "P4/mmm", "share_of_atoms": 0.5, "formation_energy_eV_per_atom": -0.488, "structure_is_from": "OQMD"}, {"formula": "Sc2RuGa", "space_group": "P4/mmm", "share_of_atoms": 0.5, "formation_energy_eV_per_atom": -0.706, "structure_is_by_analogy": true}], "energy_above_that_mixture_meV_per_atom": 46}, "structure": {"cell": {"a": 4.578, "c": 22.439}, "sites": [["Sc", "6c", 0, 0, 0.1224], ["Sc", "6c", 0, 0, 0.3727], ["Ru", "6c", 0, 0, 0.2489], ["Cu", "3a", 0, 0, 0], ["Ga", "3b", 0, 0, 0.5]], "relaxed_in": "r²SCAN", "before_relaxation": {"source": "a calculated one from the Alexandria database", "space_group": "R-3m", "cell": {"a": 4.605, "c": 22.606}, "sites": [["Sc", "6c", 0, 0, 0.1224], ["Sc", "6c", 0, 0, 0.373], ["Ru", "6c", 0, 0, 0.2489], ["Cu", "3a", 0, 0, 0], ["Ga", "3b", 0, 0, 0.5]]}}, "notes_on_the_results": {"notes": ["No lower state came from starting with parallel or opposed spins."]}, "run_times": {"relaxation_and_ground_state": ["The learned potential PET-MAD, first guess at the structure, which DFT may not use (8 atoms): 13 s on 4 vCPUs (AMD EPYC).", "r²SCAN single point, 9 runs: from 6 s (8 atoms, 64 k-points, spin-polarised) to 26 s (16 atoms, 128 k-points, spin-polarised, light settings) on 4 vCPUs (AMD EPYC), summing to 2.2 min.", "r²SCAN single point, 2 runs (16 atoms, 128 k-points, spin-polarised, light settings): 17 to 22 s each on 16 vCPUs (AMD EPYC).", "r²SCAN relaxation (8 atoms, 256 k-points, 5 steps): 9 s on 4 vCPUs (AMD EPYC).", "r²SCAN single point with band energies (8 atoms, 392 k-points, bands at 154 k-points): 25 s on 4 vCPUs (AMD EPYC).", "Together these used 22 vCPU-minutes."]}}